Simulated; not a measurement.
{"formula": "SrLaAgSi3", "space_group": "Fmmm", "property": "Bader charges", "method": {"name": "r²SCAN, with Bader's analysis of the density", "program": "our DFT code", "known_error": "In our tests on over 100 crystals, our DFT code's and VASP's mean charges of an element differed by 0.01 e in the median, and by about 0.3 e at most, in perchlorates, where our DFT code's match a calculation with all the electrons."}, "notes": ["A Bader charge is not an oxidation state: in a salt it's usually smaller, and in an alloy it also counts how the atoms share the space.", "Our own script averages the atoms' charges, and gives any maximum of the density on a bond between two like atoms of a non-metal or metalloid to those atoms.", "Electrons between the atoms, as in an electride, count as an atom's unless the density has a maximum there."], "structure": {"cell": {"a": 8.408, "b": 9.014, "c": 14.655}, "sites": [["Sr", "8f", 0.25, 0.25, 0.25], ["La", "8h", 0, 0.2425, 0], ["Ag", "8i", 0, 0, 0.3319], ["Si", "8i", 0, 0, 0.1602], ["Si", "16n", 0.2459, 0, 0.0801]], "relaxed_in": "r²SCAN", "starting_structure": "a calculated one from the Open Quantum Materials Database"}, "values": {"mean_charges_e": {"Sr": 1.38, "La": 1.47, "Ag": -0.73, "Si": -0.7}, "mean_basin_volumes_Å3": {"Sr": 19.1, "La": 23.5, "Ag": 25.1, "Si": 23.7}}, "ground_state": {"method": "r²SCAN", "program": "our DFT code", "energy_above_hull_meV_per_atom": 1, "magnetic_order": "none"}, "run_times": {"this_property": ["Our DFT code, r²SCAN single point with Bader charges (12 atoms, 360 k-points): 13 s on 16 vCPUs (AMD EPYC)."]}}